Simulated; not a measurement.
{"formula": "SnSb3(PO4)4", "space_group": "Pm", "property": "Mössbauer parameters", "of": {"nucleus": "121Sb"}, "method": {"name": "r²SCAN", "program": "dft", "known_error": "In our tests its isomer shifts missed 16 measured ones by 0.5 mm/s on average, and its quadrupole couplings missed 83 measured ones of various elements, three of them Sb's, by 10% in the median."}, "notes": ["The parameters are for atoms at rest. Velocities are for the γ ray of 37.13 keV. The coupling is eQVzz, for the ground level's tabulated quadrupole moment Q of −543 mb (Stone, IAEA, INDC(NDS)-0833, 2021). A site's number counts its element's sites in the structure's order.", "The hyperfine field rests on the calculated magnetic order, leaves out its orbital and dipolar parts, and isn't given as a value. At Sb in Pd₂MnSb it was 15% too large (Phys. Rev. C 13, OSTI 7362589).", "The isomer shift is against InSb, from the density at the nucleus by a straight line that is fitted to the measured shifts of 16 sites. In our tests that line put InSb itself at +0.47 mm/s, and not at zero. How well it ranks similar crystals hasn't been tested.", "Spin–orbit coupling is left out, which can move the gradients at and beside Sn and Sb. In our tests it moved some heavy elements' by next to nothing, and Bi's in Bi₂Se₃ by over half.", "The gradients are those of the magnetic state, whose order, uneven filling of the orbitals or slight distortion can give a site a gradient or an asymmetry that the structure's symmetry forbids.", "The remaining notes are on the crystal's structure and ground state.", "r²SCAN can choose the wrong magnetic order, or give one to a crystal that really has none."], "caution": "The crystal's structure or ground state is in some doubt; see the notes after the results.", "values": {"sites": {"Sb1": {"isomer_shift_mm_per_s": -6.34, "quadrupole_coupling_mm_per_s": 13.77, "Vzz_1e21_V_per_m2": -31.4, "asymmetry": 0.02, "Vzz_axis": "at 40° to its shortest bond (to O)", "contact_hyperfine_field_T": null}, "Sb2": {"isomer_shift_mm_per_s": -5.97, "quadrupole_coupling_mm_per_s": 13.6, "Vzz_1e21_V_per_m2": -31.0, "asymmetry": 0.0, "Vzz_axis": "at 43° to its shortest bond (to O)", "contact_hyperfine_field_T": null}, "Sb3": {"isomer_shift_mm_per_s": -6.35, "quadrupole_coupling_mm_per_s": 12.84, "Vzz_1e21_V_per_m2": -29.3, "asymmetry": 0.16, "Vzz_axis": "at 41° to its shortest bond (to O)", "contact_hyperfine_field_T": null}}, "mean_isomer_shift_mm_per_s": -6.22}, "structure": {"cell": {"a": 5.173, "b": 6.716, "c": 9.555, "beta": 89.17}, "sites": [["Sn", "1a", 0.1983, 0, -0.0249], ["Sb", "1a", 0.0121, 0, 0.4665], ["Sb", "1b", 0.6971, 0.5, 0.1516], ["Sb", "1b", 0.4996, 0.5, 0.6473], ["P", "1a", 0.6606, 0, 0.1959], ["P", "1a", 0.5392, 0, 0.6928], ["P", "1b", 0.1428, 0.5, 0.9178], ["P", "1b", 0.0432, 0.5, 0.4196], ["O", "1a", 0.3693, 0, 0.1644], ["O", "1a", 0.5357, 0, 0.8537], ["O", "1a", 0.6727, 0, 0.3572], ["O", "1a", 0.8318, 0, 0.6525], ["O", "1b", 0.334, 0.5, 0.4583], ["O", "1b", 0.8511, 0.5, 0.9588], ["O", "1b", 1.0407, 0.5, 0.2571], ["O", "1b", 1.1512, 0.5, 0.7562], ["O", "2c", 0.2791, 0.3168, 0.9772], ["O", "2c", 0.4005, 0.1827, 0.6339], ["O", "2c", 0.801, 0.182, 0.1331], ["O", "2c", 0.9034, 0.317, 0.4778]], "relaxed_in": "r²SCAN", "starting_structure": "a calculated one from the Alexandria database"}, "ground_state": {"method": "r²SCAN", "program": "dft", "energy_above_hull_meV_per_atom": 56, "magnetic_order": "ferromagnetic", "kind_of_order_is_decided_in_this_method": false}, "notes_on_the_results": {"notes": ["At Sb1 the calculation gives a contact hyperfine field of −0.4 T, counted as positive along the crystal's net spin moment.", "At Sb2 the calculation gives a contact hyperfine field of +7.7 T, counted as positive along the crystal's net spin moment.", "At Sb3 the calculation gives a contact hyperfine field of +0.1 T, counted as positive along the crystal's net spin moment.", "By Löwdin's projections, Sb1's valence shell holds 1.77 s and 1.67 p electrons, of which the p orbital along the axis of Vzz holds 0.72 electrons, and the two across it 0.47 each on average; Sb2's valence shell holds 1.76 s and 1.67 p electrons, of which the p orbital along the axis of Vzz holds 0.73 electrons, and the two across it 0.47 each on average; Sb3's valence shell holds 1.78 s and 1.66 p electrons, of which the p orbital along the axis of Vzz holds 0.72 electrons, and the two across it 0.47 each on average. These counts move charge from anions to cations, so they compare only between sites with like neighbours, and to about 0.03 electron. In our tests such counts followed large changes of a gradient, but not always those of about 10%. In a few test crystals an s electron was worth about −19 mm/s of shift, and a p electron +1.", "The remaining notes are on the crystal's structure and ground state.", "The crystal's relaxation moved far from the starting structure.", "The magnetic order is undecided, since a rougher run with opposed spins, which are slight within the atomic spheres, ended near or below parallel spins and wasn't followed up.", "In r²SCAN, a gap as narrow as this crystal's is often half the real one, or less."]}, "run_times": {"this_property": ["r²SCAN single point with electric field gradients (24 atoms, 120 k-points, spin-polarised): 53 s on 16 vCPUs (AMD EPYC).", "r²SCAN single point (24 atoms, 120 k-points, spin-polarised): 63 s on 16 vCPUs (AMD EPYC).", "Together these used 31 vCPU-minutes."]}}